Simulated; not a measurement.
{"formula": "Mn3Ir", "space_group": "P6_3/mmc", "property": "plasma frequency and Fermi velocity", "method": {"name": "r²SCAN", "program": "The DFT code and BoltzTraP2 26.3.1", "known_error": "In our tests on 28 metals, its plasma frequencies missed the measured ones by 13% in the median and were mostly too high, most of all in the magnets Fe and FeSn, at 1.7 and 2.6 times the measured."}, "notes": ["BoltzTraP2 interpolated the bands from 2031 irreducible k-points. The sums over the Fermi surface are at 300 K, without spin–orbit coupling, averaged over magnetic domains. The plasma frequency is Drude's, unscreened. All electrons are taken to have one mean free path λ, which isn't calculated. Correlations that make electrons heavier are left out.", "These are the figures of the magnetic order that is given, and can change much with that order.", "The remaining notes are on the crystal's structure and ground state.", "r²SCAN can give a metal moments that are too large, or that the real one lacks, and can choose the wrong order.", "r²SCAN's large moments on Mn made several metals' volumes over 5% too large in our tests."], "caution": "The crystal's structure or ground state is in some doubt; see the notes after the results.", "structure": {"cell": {"a": 5.433, "c": 4.42}, "sites": [["Mn", "6h", 0.8305, 0.661, 0.25], ["Ir", "2c", "1/3", "2/3", 0.25]], "relaxed_in": "r²SCAN", "starting_structure": "a calculated one from the Materials Project"}, "values": {"plasma_frequency_eV": 3.69, "rms_fermi_velocity_1e5_m_per_s": 3.81, "resistivity_times_mean_free_path_1e-16_ohm_m2": 15.0, "lowest_plasma_frequency_eV": 3.07, "highest_plasma_frequency_eV": 4.7, "resistivity_times_mean_free_path_along_best_axis_1e-16_ohm_m2": 9.54, "resistivity_times_mean_free_path_along_worst_axis_1e-16_ohm_m2": 21.1, "spin_polarisation_of_current_percent": -43}, "ground_state": {"method": "r²SCAN", "program": "dft", "energy_above_hull_meV_per_atom": 28, "magnetic_order": "ferrimagnetic"}, "notes_on_the_results": {"notes": ["The plasma frequency is 3.07 eV in the ab plane and 4.70 along c, with a root mean square of 3.69.", "The resistivity times λ is 21.1 × 10⁻¹⁶ Ω m² in the ab plane and 9.54 along c, with a harmonic mean of 15.0.", "The mean plasma frequency is 1.98 eV for the majority spin and 3.12 eV for the minority spin, which add in squares. In these sums the two spins have 0.17 and 0.34 states per eV and atom, with root-mean-square velocities of 3.54 and 3.94 × 10⁵ m/s. With one relaxation time, the current's spin polarisation is 43%, in favour of the minority spin.", "The remaining notes are on the crystal's structure and ground state.", "The crystal lies 28 meV per atom above another structure of this formula, one built by analogy with a form of Re₃Ir, in space group Pm-3m.", "A non-collinear magnetic order, of which none was calculated, is likely to be lower.", "In its magnetic order, a distortion strains the crystal by up to 1.0% and shifts atoms by up to 0.06 Å, which is averaged out in the structure that is given."]}, "run_times": {"this_property": ["r²SCAN single point with band energies, 11 runs (8 atoms, 768 k-points, spin-polarised): from 14 s (bands at 508 k-points) to 23 s (bands at 301 k-points) on 16 vCPUs (AMD EPYC), summing to 3.4 min.", "BoltzTraP2, band interpolation and Boltzmann transport, 4 runs (8 atoms): from 9 s (13 bands, 120 irreducible k-points) to 26 s (14 bands, 2,031 irreducible k-points) on 4 vCPUs (AMD EPYC), summing to 57 s.", "Together these used 58 vCPU-minutes."]}}